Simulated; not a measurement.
{"formula": "Ba2Rh2In3", "space_group": "C2/m", "property": "surface energy and work function", "of": {"face": "(2 0 -1)", "termination": "Ba, with In at 1.95 Å beneath it as cut"}, "method": {"name": "r²SCAN on a slab", "program": "dft", "known_error": "In our r²SCAN tests, work functions were 0.2 eV too low on average and up to 0.7 (37 faces of 16 crystals), and five elements' mean surface energies within 21% of measurement; compounds' are untested."}, "notes": ["The surface stress is rough: in our test on one face of a metal, it went from 0.8 to 1.9 N/m with the mesh and the thickness.", "The cut parts a slightly buckled plane of atoms, and a face that ends in the whole plane can have very different values.", "The cut breaks 24.3 Ba–In (3.67 to 3.76 Å) and 12.1 Ba–Rh (3.08 to 3.79 Å) bonds per nm², for the two new faces together.", "The slab is bare and stoichiometric. A learned potential (PET-OMat) chose its cut and starting positions, from which r²SCAN relaxed it. A reconstruction may have been missed, and no other thickness was tried."], "structure": {"cell": {"a": 11.587, "b": 4.377, "c": 8.278, "beta": 118.2}, "sites": [["Ba", "4i", 0.3603, 0, 0.2335], ["Rh", "4i", 0.3826, 0, 0.7914], ["In", "2a", 0, 0, 0], ["In", "4i", 0.1492, 0, 0.4385]], "relaxed_in": "r²SCAN", "starting_structure": "a calculated one from the Alexandria database", "slab": {"atoms": 21, "thickness_A": 16.8, "surface_cell": {"a": 4.38, "b": 7.85, "gamma": 73.8}}}, "values": {"surface_energy_J_per_m2": 0.71, "work_function_eV": 1.73, "tensile_surface_stress_averaged_over_directions_N_per_m": 1.3, "outer_atoms_move_out_from_slab_middle_A": {"Ba": -0.29}}, "ground_state": {"method": "r²SCAN", "program": "dft", "energy_above_hull_meV_per_atom": 12, "magnetic_order": "none"}, "run_times": {"this_property": ["The learned potential PET-OMat, first guess at the structure, which DFT may not use (7 atoms): 9 s on 4 vCPUs (AMD EPYC).", "The learned potential PET-OMat, screening and relaxations of candidate slabs, 3 runs (at most 112 atoms): from 30 s (1 face) to 3.1 min (14 faces) on 16 vCPUs (AMD EPYC), summing to 4.2 min.", "r²SCAN relaxation in a fixed cell, 4 runs (cell with vacuum): from 21 s (14 atoms, 81 k-points, 5 steps) to 2.4 min (28 atoms, 30 k-points, 5 steps) on 16 vCPUs, summing to 5.5 min.", "r²SCAN single point, 8 runs: from 25 s (7 atoms, 1,260 k-points) to 88 s (28 atoms, 63 k-points, cell with vacuum) on 16 vCPUs, summing to 7.1 min.", "Together these used 4.5 vCPU-hours.", "These runs were for 4 cuts of its faces together."]}}